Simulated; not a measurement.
{"formula": "LaCoH4", "space_group": "Cmcm", "property": "Bader charges", "method": {"name": "r²SCAN, with Bader's analysis of the density", "program": "our DFT code", "known_error": "In our tests on over 100 crystals, our DFT code's and VASP's mean charges of an element differed by 0.01 e in the median, and by about 0.3 e at most, in perchlorates, where our DFT code's match a calculation with all the electrons."}, "notes": ["Sites are numbered by element in the order of the structure's list, and are given only where an element's atoms differ by 0.05 e or more.", "A Bader charge is not an oxidation state: in a salt it's usually smaller, and in an alloy it also counts how the atoms share the space.", "Our own script averages the atoms' charges, and gives any maximum of the density on a bond between two like atoms of a non-metal or metalloid to those atoms.", "The remaining notes are on the crystal's structure and ground state.", "r²SCAN can choose the wrong magnetic order, or give one to a crystal that really has none."], "caution": "The crystal's structure or ground state is in some doubt; see the notes after the results.", "structure": {"cell": {"a": 3.796, "b": 12.113, "c": 5.003}, "sites": [["La", "4c", 0, 0.3683, 0.25], ["Co", "4c", 0, 0.0934, 0.25], ["H", "4a", 0, 0, 0], ["H", "4c", 0, 0.5888, 0.25], ["H", "8f", 0, 0.1899, 0.0145]], "relaxed_in": "r²SCAN", "starting_structure": "a calculated one from the Alexandria database"}, "values": {"mean_charges_e": {"La": 1.8, "Co": 0.33, "H": -0.53}, "charges_of_unlike_sites_e": {"H1": -0.49, "H2": -0.52, "H3": -0.56}, "mean_basin_volumes_Å3": {"La": 19.6, "Co": 12.1, "H": 6.4}}, "ground_state": {"method": "r²SCAN", "program": "our DFT code", "energy_above_hull_meV_per_atom": 0, "magnetic_order": "antiferromagnetic"}, "notes_on_the_results": {"notes": ["The remaining notes are on the crystal's structure and ground state.", "In its magnetic order, a distortion strains the crystal by up to 0.4% and shifts atoms by up to 0.01 Å, which is averaged out in the structure that is given.", "Without a U, the gap in r²SCAN of a compound with moments on an open d shell can be several times too narrow."]}, "run_times": {"this_property": ["Our DFT code, r²SCAN single point with Bader charges (24 atoms, 180 k-points, spin-polarised): 46 s on 16 vCPUs (Intel Xeon)."]}}